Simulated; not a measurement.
{"conductor": "ScAl (CsCl type)", "space_group": "Pm-3m (221)", "shape": "a free-standing (100) film with both faces ending in Al", "atoms_in_the_bare_cut's_repeat": "Al2Sc", "nominal_thickness_nm_at_r²SCAN's_lattice": 0.51, "series": ["The (100) films of ScAl (CsCl type) with both faces ending in Al"], "about": "The ballistic conductance counts the channels that are open along the current, with the atoms at rest. It's the most that this perfect periodic structure could pass, with ideal contacts, and isn't a resistivity: a real line conducts far less once it's longer than a mean free path, and roughness can scatter its surface's states most.", "method": "Plane-wave PAW DFT in VASP, in r²SCAN, PBEsol and RPBE, at 450 eV, with the datasets Al and Sc_sv, about 15 Å of vacuum and no dipole correction. The structure is r²SCAN's, and in PBEsol and RPBE it's scaled evenly to that method's own bulk volume, without being relaxed again. The self-consistent run, which gives the work function, has a Gaussian smearing of 0.06 eV, and k-points that span 60 Å or more. In its fixed potential we took the bands and their slopes at 303 k-points in r²SCAN, on a mesh that is 2 times as fine near the Fermi level. Our own script then continued each level linearly across its cell of that mesh, found the chemical potential at 300 K, and averaged the number of open channels over the electrons' energies. The bulk's values are calculated likewise, along the same direction. The nominal thickness is that of a layer that holds the conductor's atoms at the bulk's mean volume for an atom. The excess energy is at 0 K, over as much of the bulk crystal as its atoms make, with the rest as Al metal. That is a lower bound, as the conductor may form a richer compound before it can stand beside that element. 1 fΩ m² is 10⁻¹⁵ Ω m², and one quantum is 77.5 µS.", "structure_found_by": "It's a flat cut through the crystal. It keeps r²SCAN's bulk lattice along its plane, in the shortest repeat. PBEsol relaxed all its atoms, both as cut and from a shaken start with no symmetry. The shaken one ended no lower, to within 4 meV, so r²SCAN then relaxed the other. Longer repeats and other packings weren't searched, so it needn't be the lowest form, and a real film might reconstruct or break up. r²SCAN's relaxation has 0.1 eV of smearing, and k-points that span 40 Å or more. With those it also tried a start with parallel moments. No moment of 0.1 μB stayed that lowers the cell by 3 meV, so the final runs start with no spin. r²SCAN was also searched again with its final run's settings, from parallel and mixed moments, and the lowest settled state is taken if it's over 3 meV lower, in that method alone and with no further relaxation.", "tests": "Our sums gave free electrons' exact conductance within 1% in one, two and three dimensions, but they can miscount at a node or a small gap, usually upwards, unless the mesh there is very fine. Several metals' bulk conductances are within about 1% of those that a second code, our DFT code, gave by another method, and CoSi's and CuAl2's within 3%. A finer mesh moved most tested bulks' by at most about 1%. In seven films, of Cu, Ru, Mo, NiAl, MoP, CoSi and NbAs, a cutoff of 600 eV, 5 Å more vacuum, denser k-points or a finer mesh for the bands moved r²SCAN's conductance by at most 1.1%, its excess energy by 0.4% and its work function by 0.03 eV (0.7%). ", "lab_check": "The conductance hasn't been checked against measurements. The work functions missed our check, on 24 clean faces of ten elements, in films of 1.5 nm or more, against Derry, Kern and Worth's recommended values (as arXiv:1902.07811 quotes them). On average r²SCAN's were 0.28 eV (5.9%) off, PBEsol's 0.20 eV (4.2%) and RPBE's 0.41 eV (8.7%), mostly too low, where our mark was 5%. Their changes between faces were 38 to 43% off, against a mark of 35%, though about 89% had the right sign.", "doubts": ["Some of these results are doubtful; see the notes after them."], "results": {"r²SCAN": {"ballistic_conductance_along": {"[010]": {"in_quanta_of_2e2_over_h_per_nm_of_width": 4.36, "per_area_of_the_cross_section_per_fOhm_m2": 0.668, "the_bulk's_per_fOhm_m2": 0.379, "over_the_bulk's": 1.76, "quanta_with_the_chemical_potential_shifted_by_eV": {"-0.2": 5.37, "-0.1": 4.83, "+0.1": 3.73, "+0.2": 3.21}, "conductivity_over_the_bulk's_if_all_states_had_one_lifetime": 2.27}, "[011]": {"in_quanta_of_2e2_over_h_per_nm_of_width": 5.24, "per_area_of_the_cross_section_per_fOhm_m2": 0.802, "the_bulk's_per_fOhm_m2": 0.387, "over_the_bulk's": 2.07, "quanta_with_the_chemical_potential_shifted_by_eV": {"-0.2": 6.47, "-0.1": 5.86, "+0.1": 4.39, "+0.2": 3.76}, "conductivity_over_the_bulk's_if_all_states_had_one_lifetime": 2.27}}, "density_of_states_at_the_chemical_potential_per_eV_and_atom_of_the_conductor": 0.696, "the_bulk's_density_of_states": 0.358, "work_function_eV": 4.1, "excess_energy_eV_per_atom": 0.632, "excess_energy_per_nominal_surface_J_m2": 1.33, "another_state_of_the_spins": {"from": "larger starting moments", "the_cell's_energy_over_the_state_above_eV": -0.003, "moments_muB": {"least": 0.0, "most": 0.09, "sum": 0.09}}}, "PBEsol": {"lengths_scaled_by": 0.992, "ballistic_conductance_along": {"[010]": {"in_quanta_of_2e2_over_h_per_nm_of_width": 4.45, "per_area_of_the_cross_section_per_fOhm_m2": 0.686, "the_bulk's_per_fOhm_m2": 0.372, "over_the_bulk's": 1.84, "quanta_with_the_chemical_potential_shifted_by_eV": {"-0.2": 5.78, "-0.1": 5.13, "+0.1": 3.64, "+0.2": 3.25}, "conductivity_over_the_bulk's_if_all_states_had_one_lifetime": 2.39}, "[011]": {"in_quanta_of_2e2_over_h_per_nm_of_width": 5.32, "per_area_of_the_cross_section_per_fOhm_m2": 0.821, "the_bulk's_per_fOhm_m2": 0.381, "over_the_bulk's": 2.15, "quanta_with_the_chemical_potential_shifted_by_eV": {"-0.2": 6.89, "-0.1": 6.16, "+0.1": 4.28, "+0.2": 3.8}, "conductivity_over_the_bulk's_if_all_states_had_one_lifetime": 2.39}}, "density_of_states_at_the_chemical_potential_per_eV_and_atom_of_the_conductor": 0.82, "the_bulk's_density_of_states": 0.38, "work_function_eV": 4.07, "excess_energy_eV_per_atom": 0.636, "excess_energy_per_nominal_surface_J_m2": 1.36}, "RPBE": {"lengths_scaled_by": 1.011, "ballistic_conductance_along": {"[010]": {"in_quanta_of_2e2_over_h_per_nm_of_width": 4.55, "per_area_of_the_cross_section_per_fOhm_m2": 0.688, "the_bulk's_per_fOhm_m2": 0.379, "over_the_bulk's": 1.81, "quanta_with_the_chemical_potential_shifted_by_eV": {"-0.2": 5.79, "-0.1": 5.15, "+0.1": 3.82, "+0.2": 3.26}, "conductivity_over_the_bulk's_if_all_states_had_one_lifetime": 2.37}, "[011]": {"in_quanta_of_2e2_over_h_per_nm_of_width": 5.43, "per_area_of_the_cross_section_per_fOhm_m2": 0.822, "the_bulk's_per_fOhm_m2": 0.388, "over_the_bulk's": 2.12, "quanta_with_the_chemical_potential_shifted_by_eV": {"-0.2": 6.9, "-0.1": 6.19, "+0.1": 4.47, "+0.2": 3.79}, "conductivity_over_the_bulk's_if_all_states_had_one_lifetime": 2.37}}, "density_of_states_at_the_chemical_potential_per_eV_and_atom_of_the_conductor": 0.784, "the_bulk's_density_of_states": 0.407, "work_function_eV": 3.98, "excess_energy_eV_per_atom": 0.551, "excess_energy_per_nominal_surface_J_m2": 1.14}}, "agreement_on_the_conductance_per_area": {"[010]": {"range_across_methods_as_percent_of_their_mean": 3, "it_is": "above the bulk's in every method"}, "[011]": {"range_across_methods_as_percent_of_their_mean": 2, "it_is": "above the bulk's in every method"}}, "inside_the_film": {"about": "In r²SCAN. The shares of the conductance along [010] weigh each state by its projections on the atoms' spheres, which favour d orbitals.", "layers": 3, "spacings_of_the_top_layers_in_the_bulk_and_here_A": [[1.687, 1.571], [1.687, 1.571]], "percent_of_the_conductance_by_layer_from_the_top": [["Al", 15.0], ["Sc", 70.1], ["Al", 15.0]]}, "structure_in_r²SCAN": {"repeat_A": [[3.3735, 0.0, 0.0], [0.0, 3.3735, 0.0]], "currents'_directions": {"[010]": [1.0, 0.0, 0.0], "[011]": [0.707, 0.707, 0.0]}, "atoms_A": [["Al", 0.0, 0.0, 7.629], ["Sc", 1.687, 1.687, 9.2], ["Al", 0.0, 0.0, 10.771]]}, "notes_on_the_results": {"doubts": ["In r²SCAN two starts ended in different states of the spins. "]}, "run_times": ["r²SCAN relaxation of a bulk crystal, in VASP, 4 runs (1 to 2 atoms): 12 to 28 s each on 16 vCPUs (AMD EPYC, Intel Xeon).", "r²SCAN bands of a bulk crystal, in VASP (2 atoms): 175 s on 16 vCPUs (Intel Xeon).", "PBEsol relaxation of a bulk crystal, in VASP, 4 runs (1 to 2 atoms): 6 to 12 s each on 16 vCPUs (AMD EPYC, Intel Xeon).", "PBEsol bands of a bulk crystal, in VASP (2 atoms): 83 s on 16 vCPUs (AMD EPYC).", "RPBE relaxation of a bulk crystal, in VASP, 4 runs (1 to 2 atoms): 6 to 14 s each on 16 vCPUs (AMD EPYC, Intel Xeon).", "RPBE bands of a bulk crystal, in VASP (2 atoms): 83 s on 16 vCPUs (Intel Xeon).", "PBEsol relaxation of a film, in VASP, 2 runs (3 atoms): 19 to 53 s each on 16 vCPUs (AMD EPYC).", "r²SCAN relaxation of a film, in VASP (3 atoms): 49 s on 16 vCPUs (AMD EPYC).", "r²SCAN single point of a film, in VASP, 2 runs (3 atoms): 58 to 245 s each on 16 vCPUs (Intel Xeon).", "r²SCAN bands of a film, in VASP (3 atoms): 365 s on 16 vCPUs (Intel Xeon).", "r²SCAN single point of a bulk crystal, in VASP, 2 runs (1 to 2 atoms): 20 to 39 s each on 16 vCPUs (AMD EPYC).", "PBEsol bands of a film, in VASP (3 atoms): 96 s on 16 vCPUs (AMD EPYC).", "PBEsol single point of a bulk crystal, in VASP, 2 runs (1 to 2 atoms): 5 to 17 s each on 16 vCPUs (AMD EPYC, Intel Xeon).", "RPBE bands of a film, in VASP (3 atoms): 161 s on 16 vCPUs (Intel Xeon).", "RPBE single point of a bulk crystal, in VASP, 2 runs (1 to 2 atoms): 16 to 37 s each on 16 vCPUs (AMD EPYC)."]}